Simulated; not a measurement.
{"formula": "Ir2CrAl", "space_group": "P4/mmm", "property": "relaxed structure and formation energy", "method": {"name": "r²SCAN", "program": "our DFT code", "known_error": "On magnetic metals in our tests, it missed measured formation enthalpies by 0.08 eV per atom and volumes by 2% on average. Its competing phases and elements may have used any of our builds. Put on one zero, their energies agreed within 0.13 meV per atom in nine of ten, but about one magnetic run in fifty ended in another state."}, "notes": ["A learned potential took the relaxation's first steps, and DFT finished it. No distortion of lower symmetry was looked for, except any that an order of spins or orbitals brings, so the crystal may be unstable against one.", "The values with spin–orbit coupling rest on a further run, with no atom moved and the spins started along c. All the others leave it out. In our tests on six compounds, our DFT code and VASP differed by 0.01 eV per atom on average in the coupling's effect on the formation energy.", "The hull is built from a list of measured and predicted phases of these elements, in the same method. Most of those were relaxed by a learned potential and then loosely by DFT, which in a few left the potential's cell as it was.", "In our tests the cohesive energies of 22 transition metals missed by 0.4 eV per atom on average, and a compound carries its elements' errors in proportion.", "The states at the Fermi level are averaged over about 0.1 eV.", "r²SCAN puts the magnetic metals Cr, Fe and Co too low in energy beside many of their compounds, so one that has been made can seem unstable, most of all where that element is among its competing phases. In our tests, the formation energies of CoSb, Co₂P, Zr₂Co, HfCo₂, FeGe, FeSi and Cr₃Si lay about 0.1 to 0.2 eV per atom above measured ones, but those of Pt's alloys with Cr or Fe (CrPt₃, FePt, FePt₃ and Fe₃Pt) lay about as far below.", "r²SCAN can give a metal moments that are too large, or that the real one lacks, and can choose the wrong order."], "values": {"formation_energy_eV_per_atom": -0.625, "energy_above_hull_meV_per_atom": 18, "cohesive_energy_eV_per_atom": 5.96, "band_gap_eV": 0.0, "states_at_fermi_level_per_eV_per_atom": 0.32, "unenhanced_sommerfeld_coefficient_mJ_per_K2_per_mol_of_atoms": 0.74, "density_g_per_cm3": 14.19, "volume_Å3_per_atom": 13.56, "magnetic_order": "antiferromagnetic", "kind_of_order_is_decided_in_this_method": true, "net_moment_μB_per_formula_unit": 0.0, "formation_energy_with_spin_orbit_eV_per_atom": -0.608, "band_gap_with_spin_orbit_eV": 0.0, "states_at_fermi_level_with_spin_orbit_per_eV_per_atom": 0.33, "dimensions_of_bonding": 3, "is_polar": false, "nearest_neighbours_Å": {"Ir–Al": 2.58, "Ir–Cr": 2.66}, "neighbours": {"Ir": "4 Al at 2.58 Å, 4 Cr at 2.66 Å and 4 Ir at 2.85 Å", "Cr": "8 Ir at 2.66 Å and 4 Cr at 2.85 Å [cuboctahedron]", "Al": "8 Ir at 2.58 Å and 4 Al at 2.85 Å [distorted cuboctahedron]"}, "shortest_distances_of_other_pairs_Å": {"Cr–Al": 3.34}, "lowest_mixture_of_other_formulas": [{"formula": "IrAl", "space_group": "Pm-3m", "share_of_atoms": 0.5, "formation_energy_eV_per_atom": -1.037, "structure_is_from": "the Materials Project"}, {"formula": "CrIr", "space_group": "Pmma", "share_of_atoms": 0.5, "formation_energy_eV_per_atom": -0.249, "structure_is_by_analogy": true}], "energy_above_that_mixture_meV_per_atom": 18}, "structure": {"cell": {"a": 2.847, "c": 6.69}, "sites": [["Ir", "2g", 0, 0, 0.2599], ["Cr", "1c", 0.5, 0.5, 0], ["Al", "1d", 0.5, 0.5, 0.5]], "relaxed_in": "r²SCAN", "before_relaxation": {"source": "a calculated one from the Alexandria database", "space_group": "P4/mmm", "cell": {"a": 2.791, "c": 6.968}, "sites": [["Ir", "2g", 0, 0, 0.2495], ["Cr", "1c", 0.5, 0.5, 0], ["Al", "1d", 0.5, 0.5, 0.5]]}}, "notes_on_the_results": {"notes": ["The formation energy is relative to fcc Ir, antiferromagnetic bcc Cr and fcc Al.", "Another structure of this formula, one built by analogy with a form of Ir₂MnAl, in space group Fm-3m, lies 33 meV per atom above the crystal."]}, "run_times": {"relaxation_and_ground_state": ["The learned potential PET-OMat, first guess at the structure, which DFT may not use (4 atoms): 8 s on 4 vCPUs (Intel Xeon).", "Our DFT code, r²SCAN single point, 9 runs: from 6 s (4 atoms, 192 k-points, spin-polarised) to 35 s (8 atoms, 800 k-points, spin-polarised) on 4 vCPUs (Intel Xeon), summing to 2.4 min.", "Our DFT code, r²SCAN single point (16 atoms, 144 k-points, spin-polarised, light settings): 14 s on 16 vCPUs (Intel Xeon).", "Our DFT code, r²SCAN relaxation (4 atoms, 726 k-points, spin-polarised, 10 steps): 34 s on 4 vCPUs (Intel Xeon).", "Our DFT code, r²SCAN relaxation, 3 runs (spin-polarised): from 10 s (8 atoms, 324 k-points, 5 steps) to 42 s (4 atoms, 3,888 k-points, 6 steps) on 16 vCPUs (Intel Xeon), summing to 76 s.", "Our DFT code, r²SCAN single point with band energies (8 atoms, 800 k-points, bands at 184 k-points, spin-polarised): 19 s on 16 vCPUs (Intel Xeon).", "Our DFT code, r²SCAN single point with density of states (8 atoms, 147 k-points, 1,176-point k-mesh for the density of states, spin-polarised): 26 s on 4 vCPUs (Intel Xeon).", "Our DFT code, r²SCAN+SOC single point with density of states (8 atoms, 147 k-points, 1,176-point k-mesh for the density of states): 26 s on 16 vCPUs (Intel Xeon).", "Together these used 50 vCPU-minutes."]}}